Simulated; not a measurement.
{"formula": "CuSCN", "space_group": "Pbca", "property": "relaxed structure and ground state", "method": {"name": "r²SCAN", "program": "dft", "in_general": "The crystal is relaxed with density functional theory in a plane-wave PAW code, using r²SCAN, a meta-GGA functional, with spin. DFT starts from a learned potential's guess (PET-MAD or PET-OMat) where that lies near the starting structure, and from the starting structure too where the guess goes far. A few collinear magnetic orders are tried wherever a moment survives, and the relaxation keeps the starting symmetry unless such an order lowers it. All this is at 0 K, for perfectly ordered crystals, without zero-point energy, spin–orbit coupling, a Hubbard U or long-range dispersion forces."}, "structure": {"cell": {"a": 6.581, "b": 10.969, "c": 7.146}, "sites": [["Cu", "8c", 0.1411, 0.1858, 0.1534], ["C", "8c", 0.1379, 0.5755, 0.7956], ["N", "8c", 0.1186, 0.0221, 0.2336], ["S", "8c", 0.1698, 0.7149, 0.8814]], "relaxed_in": "r²SCAN", "starting_structure": "a calculated one from the Materials Project", "before_relaxation": {"space_group": "Pbca", "cell": {"a": 6.659, "b": 11.005, "c": 7.223}, "sites": [["Cu", "8c", 0.1363, 0.1841, 0.1561], ["C", "8c", 0.1397, 0.5782, 0.7954], ["N", "8c", 0.118, 0.0194, 0.2319], ["S", "8c", 0.1738, 0.7165, 0.8825]]}}, "values": {"volume_Å3_per_atom": 16.12, "density_g_per_cm3": 3.13, "formation_energy_eV_per_atom": 0.14, "cohesive_energy_eV_per_atom": 4.67, "band_gap_eV": 2.59, "least_direct_gap_eV": 2.69, "magnetic_order": "none"}, "notes_on_the_results": {"notes": ["Relaxed CuSCN: space group Pbca, 32 atoms in the primitive cell, 16.12 Å³ per atom, 3.13 g/cm³", "Neighbours: Cu has 1 N at 1.89 Å and 3 S (1 at 2.32 and 2 at 2.33 Å) [CuNS₃ tetrahedron, angles 104 to 115°]. C has 1 N at 1.17 Å and 1 S at 1.66 Å (N–C–S 179°). N has 1 C at 1.17 Å and 1 Cu at 1.89 Å (C–N–Cu 168°). S has 1 C at 1.66 Å and 3 Cu (1 at 2.32 and 2 at 2.33 Å). The shortest Cu–Cu distance is 3.57 Å.", "Formation energy: 0.140 eV per atom, from fcc Cu (space group Fm-3m), graphite (space group P6_3/mmc), N₂ molecules and orthorhombic S₈ (space group Fddd).", "Magnetism: no moments survive from a start with parallel spins.", "Band gap (r²SCAN): 2.59 eV, indirect, from Γ to a point near k = (0, 0.5, 0.41). The least direct gap is 2.69 eV, at Γ. Here k is in the reciprocal axes of the conventional cell."]}, "run_times": {"this_calculation": ["The learned potential PET-MAD, first guess at the structure, which DFT may not use (32 atoms): 11 s on 4 vCPUs (Intel Xeon).", "r²SCAN single point, 2 runs (32 atoms): 8 s (24 k-points, spin-polarised) and 10 s (72 k-points) on 16 vCPUs (AMD EPYC).", "r²SCAN relaxation (32 atoms, 24 k-points, 5 steps): 8 s on 16 vCPUs (AMD EPYC).", "r²SCAN single point with band energies, 3 runs (32 atoms, 24 k-points): from 10 s (bands at 14 k-points) to 14 s (bands at 45 k-points) on 16 vCPUs (AMD EPYC), summing to 37 s.", "Together these used 18 vCPU-minutes."]}}